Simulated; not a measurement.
{"formula": "CsRb2F3", "space_group": "Immm", "property": "effective masses", "method": {"name": "r²SCAN without spin–orbit coupling or phonons, as the bare bands' conductivity masses, averaged over each edge's carriers at 300 K", "program": "The DFT code and BoltzTraP2 26.3.1", "known_error": "In our tests against HSE06 with spin–orbit coupling, r²SCAN's mean masses were 8% off for the electrons of 12 semiconductors and 13% off for the holes of nine, which were mostly too light."}, "notes": ["A carrier's mass is the harmonic mean over directions.", "The distance to the next band is the least at one k-point, among the states within 0.1 eV of the edge.", "Values are capped at 50 mₑ. A heavier mass is only rough, and the interpolation's noise can make it far too light.", "Coordinates of k are in the reciprocal axes of the conventional cell.", "The remaining notes are on the crystal's structure and ground state.", "The gap of a halide in r²SCAN is typically 25 to 35% too narrow, by our tests."], "structure": {"cell": {"a": 4.069, "b": 5.78, "c": 12.237}, "sites": [["Cs", "2a", 0, 0, 0], ["Rb", "4i", 0, 0, 0.3336], ["F", "2d", 0.5, 0, 0.5], ["F", "4j", 0.5, 0, 0.1779]], "relaxed_in": "r²SCAN", "starting_structure": "a calculated one from the Alexandria database"}, "values": {"electron_mass_mₑ": 0.46, "electron_masses_by_direction_mₑ": {"along a": 0.46, "along b": 0.46, "along c": 0.47}, "electron_density_of_states_mass_mₑ": 0.46, "effective_density_of_conduction_states_at_300_K_per_cm3": 7.8e+18, "conduction_bottom_at": "Γ", "distance_to_the_next_conduction_band_eV": 1.44, "hole_mass_mₑ": 1.9, "hole_masses_by_direction_mₑ": {"along b": 0.65, "along a": "over 50", "along c": "over 50"}, "hole_density_of_states_mass_mₑ": 10, "effective_density_of_valence_states_at_300_K_per_cm3": 8.1e+20, "valence_top_at": "zone-boundary point k = (0, 0, 1)", "distance_to_the_next_valence_band_eV": 0.05}, "ground_state": {"method": "r²SCAN", "program": "dft", "energy_above_hull_meV_per_atom": 8, "magnetic_order": "none"}, "notes_on_the_results": {"notes": ["The valence band comes within 0.02 eV of its top at Γ too.", "Holes, whose edge lies at the zone-boundary point k = (0, 0, 1): 0.65 mₑ along b, 76 along a and over 480 along c, with a harmonic mean of 1.94. Their band comes within 0.02 eV of that edge at Γ, where the gap counts as direct. Their density-of-states mass, with all bands and valleys, is 10.1 mₑ. At the edge's own wavevector, the next band lies 0.23 eV lower. Among the states within 0.1 eV of the edge, that vertical distance falls to about 0.05 eV."]}, "run_times": {"this_property": ["r²SCAN single point with band energies, 2 runs (6 atoms, 64 k-points): 11 s (bands at 66 k-points) and 26 s (bands at 250 k-points) on 4 vCPUs (Intel Xeon).", "r²SCAN single point with band energies, 3 runs (6 atoms, 64 k-points): from 10 s (bands at 320 k-points) to 14 s (bands at 278 k-points) on 16 vCPUs (Intel Xeon), summing to 37 s.", "BoltzTraP2, band interpolation and Boltzmann transport (6 atoms, 8 bands, 562 irreducible k-points): 10 s on 4 vCPUs (AMD EPYC).", "Together these used 13 vCPU-minutes."]}}